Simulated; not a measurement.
{"formula": "Cs4PoS", "space_group": "P4/mmm", "property": "spin–orbit splittings at the band edges", "method": {"name": "r²SCAN with spin–orbit coupling", "program": "dft", "known_error": "In our tests on 11 semiconductors with no atom heavier than tellurium, r²SCAN's split-off energies were typically 5% under the measured ones (in Carrier and Wei, arXiv:cond-mat/0403409), while its gaps are usually too narrow, and its spin splittings have had only one test against measurement (Sakano et al., arXiv:1205.3005)."}, "notes": ["The bands, and so the gap, were made self-consistent with spin–orbit coupling, with no atom moved.", "The crystal has an inversion, which with time reversal keeps every level twofold, so no band's spins are split.", "The remaining notes are on the crystal's structure and ground state.", "Nearly all the compounds of Po from which the hull is built are copies of like elements' compounds, so a missing competing phase is likelier than usual.", "Without spin–orbit coupling, the gap in r²SCAN+rVV10 of a compound of Pb, Bi or Po can be far wider than the real one, as it is in PbTe and Bi₂Te₃.", "With spin–orbit coupling a gap in r²SCAN+rVV10 is usually too narrow, so it needn't be nearer the real one than the gap without."], "structure": {"cell": {"a": 5.968, "c": 8.748}, "sites": [["Cs", "4i", 0, 0.5, 0.2747], ["Po", "1a", 0, 0, 0], ["S", "1d", 0.5, 0.5, 0.5]], "relaxed_in": "r²SCAN+rVV10", "starting_structure": "a guess, made by putting other elements into another crystal's structure, with its cell estimated from like compounds, by learned potentials and a fit to DFT's volumes"}, "values": {"r²SCAN_gap_without_the_coupling_eV": 1.92, "r²SCAN_gap_with_the_coupling_eV": 1.5, "valence_top_at": "Γ", "conduction_bottom_at": "Γ", "valence_spin_splitting_meV": 0, "valence_spin_splitting_coefficient_α_eV_Å": 0, "conduction_spin_splitting_meV": 0, "conduction_spin_splitting_coefficient_α_eV_Å": 0}, "ground_state": {"method": "r²SCAN+rVV10", "program": "dft", "energy_above_hull_meV_per_atom": 43, "magnetic_order": "none"}, "notes_on_the_results": {"notes": ["Without the coupling, neither edge is a threefold level that lies clear of the other bands, so no split-off energy is given."]}, "run_times": {"this_property": ["r²SCAN single point, 2 runs (6 atoms): 8 s (36 k-points) and 13 s (150 k-points) on 4 vCPUs (Intel Xeon).", "r²SCAN single point with band energies, 2 runs (6 atoms, 36 k-points): 9 s (bands at 5 k-points) and 21 s (bands at 64 k-points) on 4 vCPUs (Intel Xeon).", "r²SCAN+SOC single point with band energies (6 atoms, 36 k-points, with a search for the band edges over many further k-points): 51 s on 16 vCPUs (Intel Xeon).", "Together these used 17 vCPU-minutes."]}}